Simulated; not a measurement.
{"formula": "CaMn(HAsO4)2·2H2O", "space_group": "P-1", "property": "orbital make-up of the electronic states", "method": {"name": "r²SCAN+U+rVV10 (U = 1.7 eV on Mn), with Löwdin's projections of the states", "program": "our DFT code", "known_error": "In our tests on eleven compounds of Cr to Ni, VASP's U, which acts on other orbitals than our DFT code's, gave the d states 1 to 9 points more of the valence edge, in one made the lowest empty state another band's, and moved the d states' centre up by up to 0.4 eV and the anion's p down by up to 0.6 in the five where those were compared, while another choice of orbitals often changes a share by 10 to 60% of itself."}, "notes": ["Our DFT code projects the states on free atoms' orbitals, made orthogonal by Löwdin's method, and our own script averages over energy, so counts and shares are approximate.", "A shell's centre is the mean energy of the middle 80% of its filled states, over all its element's atoms, and its marks are the means around their 10% and 90% points. Its count includes its share of the bonds, so a formally empty shell has one too.", "What a shell has below the lowest energy that is counted, as in the 2s bands of N, O and F, is left out, so its count can be short.", "Energies are from the valence-band top, and states are counted down to −12 eV, or −17 for As 4s. A shell may have gaps between its marks, so its centre is a mean and needn't be a level. Weight in a distant band can pull a mark far out, and the centre too.", "The U lowers the filled states of the shell that it acts on and raises the empty ones, so these figures depend on its size.", "The shares of the highest filled and the lowest empty state are means over any states that are degenerate with them. Those within 0.3 eV can differ, since a flatter band nearby can outweigh that state.", "The empty d shell of Ca is projected on for the shares, and not for the counts.", "The d shell of Ca is wide enough to take in part of the neighbours' states, so its weight in the filled states can be too high.", "The remaining notes are on the crystal's structure and ground state.", "In our tests on oxides of divalent Mn or Ni, the gap in r²SCAN with a U was mostly too narrow, by up to 1.8 eV.", "r²SCAN+U+rVV10 can choose the wrong magnetic order, or give one to a crystal that really has none."], "caution": "Some of these results are doubtful; see the notes after them.", "values": {"filled_shells": {"Mn 3d": {"electrons_per_atom": 5.2, "centre_eV": -1.97, "lower_mark_eV": -4.7, "upper_mark_eV": -0.1}, "H 1s": {"electrons_per_atom": 0.3, "centre_eV": -7.97, "lower_mark_eV": -9.7, "upper_mark_eV": -5.3}, "As 4s": {"electrons_per_atom": 0.5, "centre_eV": -9.91, "lower_mark_eV": -10.4, "upper_mark_eV": -7.6}, "As 4p": {"electrons_per_atom": 1.2, "centre_eV": -5.99, "lower_mark_eV": -7.9, "upper_mark_eV": -4.0}, "O 2p": {"electrons_per_atom": 5.0, "centre_eV": -4.05, "lower_mark_eV": -7.9, "upper_mark_eV": -2.1}}, "shares_within_0.3_eV_of_the_valence_band_top_percent": {"Mn 3d": 59, "O 2p": 35, "As 4p": 1, "the rest": 4}, "shares_within_0.3_eV_of_the_conduction_band_bottom_percent": {"As 4s": 17, "O 2p": 15, "H 1s": 12, "the rest": 54}, "shares_of_the_highest_filled_state_percent": {"Mn 3d": 59, "O 2p": 36, "As 4p": 1, "the rest": 4}, "shares_of_the_lowest_empty_state_percent": {"As 4s": 16, "O 2p": 13, "H 1s": 12, "the rest": 58}}, "structure": {"cell": {"a": 6.938, "b": 7.566, "c": 8.389, "alpha": 83.77, "beta": 82.16, "gamma": 81.4}, "sites": [["Ca", "2i", 0.1297, 0.393, 0.1711], ["Mn", "2i", 0.3348, 0.6545, 0.4228], ["H", "2i", 0.1483, 0.1048, 0.9444], ["H", "2i", 0.2432, -0.0336, 0.6857], ["H", "2i", 0.2213, 0.0175, 0.104], ["H", "2i", 0.2924, 1.0176, 0.341], ["H", "2i", 0.4245, 0.716, 0.0524], ["H", "2i", 0.5013, 0.9267, 0.2643], ["As", "2i", 0.1662, 0.2696, 0.5799], ["As", "2i", 0.3654, 0.6324, 0.8185], ["O", "2i", 0.0546, 0.6291, 0.3456], ["O", "2i", 0.1365, 0.1196, 0.0593], ["O", "2i", 0.1602, 0.1925, 0.402], ["O", "2i", 0.1799, 0.5276, 0.9102], ["O", "2i", 0.2333, 0.092, 0.7214], ["O", "2i", 0.3072, 0.765, 0.6534], ["O", "2i", 0.341, 0.403, 0.5729], ["O", "2i", 0.3627, 0.9101, 0.2867], ["O", "2i", 0.4166, 0.7836, 0.9462], ["O", "2i", 0.4222, 0.5092, 0.205]], "relaxed_in": "r²SCAN+U+rVV10 (U = 1.7 eV on Mn)", "starting_structure": "a measured one from the Crystallography Open Database"}, "ground_state": {"method": "r²SCAN+U+rVV10", "program": "our DFT code", "energy_above_hull_meV_per_atom": 10, "magnetic_order": "antiferromagnetic"}, "notes_on_the_results": {"notes": ["The rest of the states lies in shells that aren't named, such as most elements' outer s, or in no orbital, as between the atoms. At the conduction-band bottom it is so large that the named shells are a poor description. Most metals' empty p shells aren't projected on, so their neighbours' counts and shares take in part of that weight."]}, "run_times": {"this_property": ["Our DFT code, r²SCAN+U+rVV10 single point with density of states, 2 runs (80 atoms, 3×3×3 k-mesh, 210-point k-mesh for the density of states, spin-polarised): 8.4 to 10 min each on 16 vCPUs (AMD EPYC).", "Of these, the runs added for the analysis of the shells (methods run: r²SCAN+U+rVV10) used 2.2 vCPU-hours.", "Of these, the runs added for the analysis of the band edges (methods run: r²SCAN+U+rVV10) used 2.7 vCPU-hours.", "A calculation may also rest on runs that weren't added for it."]}}